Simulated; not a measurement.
{"property": "core-level binding energies and their shifts (XPS)", "surface": "bare β-Ga₂O₃(010)", "species": "MoF6 (molybdenum hexafluoride), adsorbed whole. Its Mo is bonded to 1 O of the surface; 3 of its F are each bonded to 1 Ga of the surface. Within the slab 2 Ga–O bonds opened and 2 Ga–O bonds formed.", "structure_from": "r²SCAN+rVV10 in our DFT code relaxed it, after a search with a learned potential. It's the lowest structure found in which the adsorbate stays whole, but the search also met a lower product of a reaction. In that functional it lies at -3.11 eV from the clean slab and the free adsorbate.", "series": ["Core levels after adsorption of compounds of Mo on bare β-Ga₂O₃(010), changing the ligands", "Core levels after adsorption of the compounds MF6 on bare β-Ga₂O₃(010), changing the central atom M", "Core levels after adsorption of MoF6 on bare oxides, changing the oxide", "Core levels after adsorption of MoF6 on β-Ga₂O₃(010), changing how the surface is ended"], "slab": "The slab was cut from the bulk crystal, with 6 planes, of which the lowest 2 are held. Its back is bare and relaxed. Here its cell has 48 Ga, 72 O, Mo and 6 F in all, on 1.37 nm², which makes 0.73 of the added species per nm². The clean face is metastable, as a rearranged form of a slab of 120 atoms lies about 1.2 eV lower in r²SCAN+rVV10.", "definition": "A binding energy is the energy that takes one electron out of that atom's core shell, with the other electrons relaxed and the nuclei held, as in the main line of an X-ray photoelectron spectrum (XPS). It counts from the clean face's vacuum level, with the substrate's own lines held where they are on the clean face, as spectra are aligned in practice. A measured spectrum counts from the sample's Fermi level, and so lies several eV lower, so it's the distances between the lines here, the substrate's included, that compare with one. A shift is this line less the other, so that a positive one is a higher binding energy. Its initial-state part is the change in the depth of the shell's Kohn–Sham level without a hole, and its final-state part is the rest, which is negative where the hole is better screened. Satellites, multiplets and vibrations are left out.", "method": "Plane-wave PAW DFT in VASP 6.6.1, in r²SCAN, HSE06 and PBEsol, all on that one structure, with a cutoff of 450 eV, real-space projectors, Gaussian smearing of 0.05 eV, the Γ point, and the Coulomb kernel cut off across the vacuum. The PAW files are Ga_d, O, Mo_sv and F. Each energy is the difference of two self-consistent total energies, with and without the hole (ΔSCF). The hole is spherical and has no spin, and the rest of the core is frozen. The runs have no spin. The electron leaves the slab. Our own classical correction turns the thin slab, with a hole in every cell, into a thick solid with one hole. It treats the hole as a charge in a layered dielectric (after Komsa and Pasquarello, Phys. Rev. Lett. 110, 095505, 2013), whose permittivity is the slab's own answer to a field in r²SCAN. With a hole the bands' fillings are held, with few or no empty bands, so VASP's warnings of too few bands and of their order are expected. The energy is minimised until a step gains under 3 meV, or for at most 16 steps (twice, if those still gain over 30), in PBEsol from the ground state's orbitals, and then in each other functional from the last one's. That aims at the state which grows out of the ground state, though where the hole pulls an empty level down, electrons can drift into it. Charges are Bader's, from critic2, and count the hole's own. They're only a rough guide to a shift, since a hole makes its atom's basin swell, and the border between two atoms of one element moves easily. So a species' gain of Bader electrons overstates what the hole draws from the slab, most of all where its atom is bonded to the surface. A bond here is a distance within about 0.4 Å of the sum of two covalent radii.", "scale": "", "known_errors": "Our lab check was on OH, water and small molecules on oxides, half of them on TiO₂. r²SCAN missed 14 measured shifts between two lines of one element in one sample by 0.30 eV on average, or 11% of their mean size (HSE06 by 0.31 eV and PBEsol by 0.29 eV), and by 1.1 at most, and had the right sign in 14 of the 14 of 0.2 eV or more. It missed 4 distances between lines of unlike elements by 0.34 eV on average, or 0.16% (HSE06 by 0.26 eV and PBEsol by 0.53 eV), and by 0.5 at most. That met our own marks. It had no case like this one, with such a species on this sort of substrate, so these values' errors may be larger. A transition metal's own line in a compound is less sure: r²SCAN missed 6 measured shifts of Ti, Cr, Fe and Co between gases by 0.45 eV on average, or 18% (HSE06 by 0.30 eV). The scale of Mo and Ga is set in a metallic crystal, and carries over to other materials less well. On such scales r²SCAN's binding energies of gases were off from measurements by -0.1 to +0.1 eV for Sn, -1.2 to -0.3 eV for Ti, -1.1 to -0.3 eV for Cr, +0.3 to +0.4 eV for Fe and +0.2 to +0.9 eV for Co (at most 0.3%), and no other element was tested. A distance between such a line and another element's has that error too, and shifts between like compounds should be surer. On the molecules by which we chose the PAW files, r²SCAN's shifts differed on average from those of all-electron PySCF, whose whole core relaxes, by 0.17 eV for Mo (3%; 4 molecules; 0.04 eV in the final-state part alone), 0.03 eV for F (3%; 8 molecules; 0.01 eV in the final-state part alone), 0.04 eV for Ga (2%; 4 molecules; 0.29 eV in the final-state part alone) and 0.03 eV for O (2%; 8 molecules; 0.05 eV in the final-state part alone). In tests on a few insulators and semiconductors, a line moved by 0.03 eV on average and 0.16 at most with the holes twice as far apart, at the same coverage (21 holes, in PBEsol); by 0.03 eV on average and 0.10 at most with a thicker slab (9 holes, in PBEsol); by 0.01 eV on average and 0.08 at most with a finer k-mesh (15 holes, in PBEsol); by 0.03 eV on average and 0.13 at most with a cutoff of 600 eV and exact projectors (9 holes, in r²SCAN). Between our thin slabs of one compound, the distance of the substrate's own lines from each other varies by up to about 0.4 eV (0.7 in SrTiO₃). No shift of a surface species from a free molecule was checked against measurements, and such a one also has the error of the face's vacuum level. The lines are for this coverage, and include the field of the species in the other cells. In three PBEsol tests outside metals, a quarter of the coverage moved a line by 0.14 to 0.37 eV, or 14 to 27% of the species' change to the vacuum level. A line also depends on its structure: bonds 0.02 Å shorter moved one molecule's Hf 4f by 0.22 eV.", "doubts_on_the_structure": ["It counts as whole, but has 1 Mo–F bond stretched by over 18%, and so has gone part of the way to a reaction."], "not_calculated": "The lines of 1 further sort of atom in or beside the species.", "substrate": {"about": "Its own lines are of a hole on one atom near the clean slab's middle, which is only 4 Å under its outermost atoms, moved by their initial-state shifts to the mean of that element's atoms there.", "binding_energy_eV": {"Ga 2p3/2": {"r²SCAN": 1123.11, "HSE06": 1123.21, "PBEsol": 1122.89}, "O 1s": {"r²SCAN": 536.34, "HSE06": 536.29, "PBEsol": 536.42}}, "standard_deviation_of_those_atoms'_levels_in_r²SCAN_eV": {"Ga": 0.11, "O": 0.21}, "electronic_permittivity_in_the_slab's_middle_in_r²SCAN": 3.9, "change_of_the_vacuum_level_from_the_clean_face's_in_r²SCAN_eV": 0.7}, "lines": [{"line": "Mo 3d5/2", "atom": "Mo1", "which_is": "Mo in MoF6, bonded to 6 F, and to O of the surface", "atoms_like_it_with_itself": 1, "bond_lengths_ang": {"F": [1.81, 1.81, 1.86, 2.1, 2.11, 2.17], "surface O": [1.73]}, "height_over_the_clean_face's_outermost_heavy_atom_ang": 1.8, "doubt": "Its energy was slow to settle, probably as electrons drifted into a level that the hole pulls down. So every functional's value may include some or all of that transfer, and a measured line may be split, or lie higher. The functionals differ by over 1 eV, which is far more than usual.", "binding_energy_eV": {"r²SCAN": 239.73, "HSE06": 240.9, "PBEsol": 239.19}, "shifts": [{"from": "free MoF6's Mo bonded to 6 F", "eV": {"r²SCAN": -3.94, "HSE06": -3.93, "PBEsol": -3.73}, "initial-state_part_in_r²SCAN_eV": -1.61, "final-state_part_in_r²SCAN_eV": -2.33}], "in_r²SCAN": {"bader_charge_without_and_with_the_hole_e": [3.04, 2.72], "species'_gain_of_bader_electrons_with_the_hole": 0.75, "correction_for_the_hole's_images_already_included_eV": 2.27}}, {"line": "F 1s", "atom": "F2", "which_is": "F in MoF6, bonded to Mo, and to Ga of the surface", "atoms_like_it_with_itself": 3, "bond_lengths_ang": {"Mo": [2.1], "surface Ga": [1.86]}, "height_over_the_clean_face's_outermost_heavy_atom_ang": 1.5, "binding_energy_eV": {"r²SCAN": 691.03, "HSE06": 691.0, "PBEsol": 690.99}, "shifts": [{"from": "free MoF6's F bonded to Mo", "eV": {"r²SCAN": -2.11, "HSE06": -2.21, "PBEsol": -2.1}, "initial-state_part_in_r²SCAN_eV": -1.25, "final-state_part_in_r²SCAN_eV": -0.86}], "in_r²SCAN": {"bader_charge_without_and_with_the_hole_e": [-0.7, -0.01], "species'_gain_of_bader_electrons_with_the_hole": 0.23, "range_of_the_like_atoms'_initial-state_shifts_from_this_one_eV": [-0.06, 0.04], "correction_for_the_hole's_images_already_included_eV": 2.38}}, {"line": "F 1s", "atom": "F3", "which_is": "F in MoF6, bonded to Mo", "atoms_like_it_with_itself": 1, "bond_lengths_ang": {"Mo": [1.86]}, "height_over_the_clean_face's_outermost_heavy_atom_ang": 3.4, "doubt": "Its energy was slow to settle, probably as electrons drifted into a level that the hole pulls down. So every functional's value may include some or all of that transfer, and a measured line may be split, or lie higher. ", "binding_energy_eV": {"r²SCAN": 689.9, "HSE06": 689.94, "PBEsol": 689.9}, "shifts": [{"from": "free MoF6's F bonded to Mo", "eV": {"r²SCAN": -3.24, "HSE06": -3.27, "PBEsol": -3.19}, "initial-state_part_in_r²SCAN_eV": -1.91, "final-state_part_in_r²SCAN_eV": -1.33}], "in_r²SCAN": {"bader_charge_without_and_with_the_hole_e": [-0.56, 0.05], "species'_gain_of_bader_electrons_with_the_hole": 0.4, "correction_for_the_hole's_images_already_included_eV": 2.57}}, {"line": "F 1s", "atom": "F4", "which_is": "F in MoF6, bonded to Mo", "atoms_like_it_with_itself": 2, "bond_lengths_ang": {"Mo": [1.81]}, "height_over_the_clean_face's_outermost_heavy_atom_ang": 2.4, "doubt": "Its energy was slow to settle, probably as electrons drifted into a level that the hole pulls down. So every functional's value may include some or all of that transfer, and a measured line may be split, or lie higher. ", "binding_energy_eV": {"r²SCAN": 690.94, "HSE06": 691.0, "PBEsol": 690.91}, "shifts": [{"from": "free MoF6's F bonded to Mo", "eV": {"r²SCAN": -2.2, "HSE06": -2.21, "PBEsol": -2.19}, "initial-state_part_in_r²SCAN_eV": -0.72, "final-state_part_in_r²SCAN_eV": -1.48}], "in_r²SCAN": {"bader_charge_without_and_with_the_hole_e": [-0.51, 0.06], "species'_gain_of_bader_electrons_with_the_hole": 0.36, "correction_for_the_hole's_images_already_included_eV": 2.46}}, {"line": "Ga 2p3/2", "atom": "Ga5", "which_is": "surface Ga bonded to 3 O, and to F of the species", "atoms_like_it_with_itself": 3, "bond_lengths_ang": {"O": [1.75, 1.86, 1.9], "species F": [1.86]}, "height_over_the_clean_face's_outermost_heavy_atom_ang": -0.1, "binding_energy_eV": {"r²SCAN": 1123.02, "HSE06": 1123.11, "PBEsol": 1122.82}, "shifts": [{"from": "the substrate's own line", "eV": {"r²SCAN": -0.09, "HSE06": -0.11, "PBEsol": -0.07}, "initial-state_part_in_r²SCAN_eV": -0.27, "final-state_part_in_r²SCAN_eV": 0.18}], "in_r²SCAN": {"bader_charge_without_and_with_the_hole_e": [1.91, 2.32], "range_of_the_like_atoms'_initial-state_shifts_from_this_one_eV": [-0.11, 0.29], "correction_for_the_hole's_images_already_included_eV": 2.2}}, {"line": "O 1s", "atom": "O6", "which_is": "surface O bonded to Mo of the species", "atoms_like_it_with_itself": 1, "bond_lengths_ang": {"species Mo": [1.73]}, "height_over_the_clean_face's_outermost_heavy_atom_ang": 0.1, "doubt": "Its energy was slow to settle, probably as electrons drifted into a level that the hole pulls down. So every functional's value may include some or all of that transfer, and a measured line may be split, or lie higher. ", "binding_energy_eV": {"r²SCAN": 537.08, "HSE06": 537.22, "PBEsol": 537.1}, "shifts": [{"from": "the substrate's own line", "eV": {"r²SCAN": 0.74, "HSE06": 0.93, "PBEsol": 0.68}, "initial-state_part_in_r²SCAN_eV": 1.1, "final-state_part_in_r²SCAN_eV": -0.36}], "in_r²SCAN": {"bader_charge_without_and_with_the_hole_e": [-0.9, -0.61], "correction_for_the_hole's_images_already_included_eV": 2.38}}, {"line": "O 1s", "atom": "O7", "which_is": "surface O bonded to 4 Ga", "atoms_like_it_with_itself": 1, "bond_lengths_ang": {"Ga": [1.88, 2.0, 2.09, 2.12]}, "height_over_the_clean_face's_outermost_heavy_atom_ang": -1.6, "binding_energy_eV": {"r²SCAN": 536.76, "HSE06": 536.73, "PBEsol": 536.84}, "shifts": [{"from": "the substrate's own line", "eV": {"r²SCAN": 0.42, "HSE06": 0.44, "PBEsol": 0.42}, "initial-state_part_in_r²SCAN_eV": 0.66, "final-state_part_in_r²SCAN_eV": -0.24}], "in_r²SCAN": {"bader_charge_without_and_with_the_hole_e": [-1.31, -0.82], "correction_for_the_hole's_images_already_included_eV": 2.09}}, {"line": "Ga 2p3/2", "atom": "Ga8", "which_is": "surface Ga bonded to 4 O", "atoms_like_it_with_itself": 1, "bond_lengths_ang": {"O": [1.8, 1.8, 1.87, 2.09]}, "height_over_the_clean_face's_outermost_heavy_atom_ang": -0.7, "binding_energy_eV": {"r²SCAN": 1123.61, "HSE06": 1123.72, "PBEsol": 1123.4}, "shifts": [{"from": "the substrate's own line", "eV": {"r²SCAN": 0.51, "HSE06": 0.5, "PBEsol": 0.5}, "initial-state_part_in_r²SCAN_eV": 0.57, "final-state_part_in_r²SCAN_eV": -0.06}], "in_r²SCAN": {"bader_charge_without_and_with_the_hole_e": [1.84, 2.21], "correction_for_the_hole's_images_already_included_eV": 2.13}}], "agreement_of_the_functionals": {"shifts_whose_sign_they_agree_on": 7, "shifts_whose_sign_they_disagree_on": 0, "other_shifts_within_0.1_eV_of_zero_in_one_or_more": 1, "their_mean_span": "0.09 eV, or 6% of the shifts' mean size"}, "clean_face's_top_atoms'_binding_energies_in_r²SCAN_eV": ["O bonded to 2 Ga, 0.0 Å deep: 535.48", "Ga bonded to 3 O, 0.4 Å deep: 1123.61", "O bonded to 3 Ga, 0.0 Å deep: 536.66", "Ga bonded to 4 O, 0.4 Å deep: 1123.31", "Ga bonded to 6 O, 1.5 Å deep: 1123.10", "O bonded to 4 Ga, 1.7 Å deep: 536.50", "Ga bonded to 4 O, 1.5 Å deep: 1122.93", "O bonded to 3 Ga, 1.7 Å deep: 536.18"], "structure": {"about": "In Å, with z along the outward normal. The atoms with lines are numbered, and the rest of the species and the slab's nearest atoms follow.", "cell_ang": [[11.595, 0.0, 0.0], [-2.913, 11.854, 0.0], [0.0, 0.0, 22.0]], "atoms": ["Mo1 0.00 0.00 0.00", "F2 1.36 -1.55 -0.38", "F3 0.01 -1.05 1.54", "F4 -1.59 0.61 0.60", "Ga5 2.40 -1.48 -1.92", "O6 0.07 0.08 -1.72", "O7 4.55 -5.35 -3.46", "Ga8 4.53 -3.48 -2.53", "F -0.07 2.13 -0.42", "F 1.54 0.73 0.62", "F -1.17 -1.70 -0.48", "O 3.23 0.06 -1.93", "O 2.84 -3.33 -1.95", "O 6.10 -4.02 -1.82", "Ga 0.12 2.80 -2.11", "O 1.41 -1.73 -3.47", "O 4.58 -1.88 -3.51", "Ga -1.27 -2.85 -1.94", "Ga 3.04 -6.47 -3.41", "Ga 6.01 -5.84 -2.19", "Ga 5.85 -5.68 -5.10", "Ga -1.47 0.18 -3.43", "O -2.57 0.36 -1.96", "O 6.01 -3.75 -5.06", "Ga 4.45 -2.73 -5.15", "O 7.31 -5.56 -3.57", "Ga 1.54 -3.61 -3.47", "O 3.02 -7.30 -1.85", "O -1.27 -1.74 -3.44", "O 2.86 -3.64 -4.98", "Ga 4.36 0.15 -3.36", "O -2.80 -3.74 -1.88", "O -1.20 2.20 -3.37", "O 5.91 -7.59 -4.89", "O 0.20 -3.96 -1.98"]}, "run_times": ["the ground state of a slab in VASP, in PBEsol and then r²SCAN and then HSE06, with its answer to a field (127 atoms): 3,479 s on 16 vCPUs (AMD EPYC).", "a core hole of a slab in VASP, in PBEsol and then r²SCAN and then HSE06, 8 runs (127 atoms): 1,554 to 3,437 s each on 16 vCPUs (AMD EPYC, Intel Xeon)."]}